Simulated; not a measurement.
{"subject": "A step of wet etching: the Ge–Ge bond of Ge(GeH₃)(OH)₂–GeH₃, attacked in water by water, with 2 further water molecules", "context": "The cluster is a free molecule that stands for one site of germanium, with no lattice to hold it. The etchant is met in rinses and every aqueous bath. Clusters and etchants are crossed systematically, so this needn't be a workable etch, and one step's rate isn't a film's etch rate.", "cluster_smiles": "[OH][Ge:1]([OH])([GeH3])[GeH3:2]", "etchant_smiles": "[OH2:3]", "numbered_atoms": "1 is the centre, 2 leaves it, and 3 or an atom like it attacks. Protons on N, O, S and halogens are free to move, so the names are of the starting forms.", "total_charge": 0, "method": {"search": "A learned potential (OrbMol-v2), with a correction for the solvent that we fitted to DFT, searched at random for the complexes, intermediates and saddles, with protons passing directly or by way of the other molecules. It kept only paths on which the named etchant breaks the named bond, though a water may bind the centre too, and which leave the cluster's other bonds whole. So an attack by another of the molecules, on another bond or on a capping group may be faster. Most of that search ran on a quicker network that we taught to copy the potential, which then refined the lowest. All structures are closed shells, so no path by way of radicals, or of the solid's own electrons and holes, was searched.", "structures_and_vibrations": "B3LYP-D4 in PySCF, in a C-PCM continuum of water with SMD's radii (but at least 2 Å for metals), then converged the lowest candidates, followed each saddle downhill to both its ends by relaxations in short steps, and gave the vibrations, by differences of its forces. Its basis is def2-SVP on H to F, and def2-TZVP on heavier atoms without the main groups' f functions, with diffuse functions on N, chalcogens and halogens. Every structure, vibration and energy here is from DFT or beyond. ", "energies": "Final energies are single points by PySCF, in the def2-TZVPD basis with density fitting, in SMD's continuum of water at 25 °C, with SMD18's radii for Br and I and at least 2 Å for each metal. Elements past Kr have def2's scalar-relativistic core potentials, and there is no other relativity, no spin–orbit coupling and no counterpoise correction. The second continuum is C-PCM, with 1.2 times the van der Waals radii (1.32 Å for H, and at least 2.4 Å for metals) and no surface tensions. The values in a vacuum are on the same structures. There most ions with two or more negative charges don't bind their last electrons, which only the basis holds in. CCSD(T) is a composite estimate of its basis limit in a vacuum, with ωB97M-V's solvation energy added: Hartree–Fock in quadruple zeta, MP2's correlation extrapolated from triple and quadruple zeta (both by PySCF), and Psi4's DLPNO-CCSD(T) less its local MP2 in triple zeta, with its normal cut-offs, but for a tight one on pairs and looser ones on triples. The bases are jun-cc-pV(n+d)Z for H, B to F and Al to Cl, cc-pwCVnZ for the d block, and aug-cc-pwCVnZ less its highest diffuse shell for the heavier p block, with core potentials from Cu on. The d block's outer cores and the heavier p block's d shells are correlated, and other cores are frozen. On 14 small reactions of ours, the local approximation was 0.014 eV (0.6% of their mean size) from canonical CCSD(T) on average, and at most 0.04 eV (3%), and bound every complex a little too weakly.", "charges_and_bond_orders": "Charges, Wiberg's bond orders (both in intrinsic atomic orbitals) and frontier levels are ωB97M-V's in SMD. Atoms are numbered by their lines in that point's own structure, and angles are in degrees.", "free_energies": "A free energy adds to each method's energy the zero-point and thermal terms of a rigid rotor and harmonic oscillator, with Grimme's free-rotor entropy for soft modes, at 1 mol/L. Each state is the lowest arrangement that was found for it, with no symmetry number or entropy of conformers, so values are for one bond. Changes of conformer and of hydrogen bonds, the moves of protons away from an intermediate's centre or within the reactants' and products' complexes, and a metal's uptake of water are all taken to be fast.", "barriers_and_rates": "The barrier is the largest rise in free energy along the path, from the separate reactants, their complex, or any intermediate that is reached before that rise's top. B3LYP-D4, with estimated thermal terms, judges which minima off the path are so reached. But where such a minimum seemed deep enough to raise the barrier, and its way in lay within about 30 kJ/mol of that top, ωB97M-V at 25 °C settles it for all methods. Every method's barrier is along the path that is lowest by ωB97M-V, which needn't be its own lowest. Rates are Eyring's, with no tunnelling or recrossing. The continuum is that of pure water at 25 °C at every temperature, which is a rough stand-in for a hot or concentrated bath, and its own entropy is counted in the energy. Bringing molecules together costs a gas's entropy here, so a barrier from the separate reactants probably grows too fast with temperature, by roughly 15 kJ/mol in 100 K, and these rates give no reliable activation energy."}, "known_errors": "These calculations missed their check against measurements, in every method. On 31 measured rates of molecules in water, ωB97M-V's barriers are 13 kJ/mol (17%) off on average, which is over a hundredfold in rate. It orders 49 of 53 clearly different pairs of molecules' rates rightly, but its differences are about as far off as the measured ones are large. Against 19 etch rates of Si, Ge and their compounds, each taken as one site's barrier, it's 27 kJ/mol (30%) off, and orders only 16 of 21 clear pairs rightly, so it doesn't predict selectivities. Its 22 activation energies are 30 kJ/mol (51%) too low on average. No molecule tested an oxidation, fluoride's attack on Si, or any bond of Si or Ge but Si–O, and nothing tested HfO₂, ZrO₂, a low-k film or any III–V compound but AlN. For bonds of Ge, ωB97M-V rightly makes SiGe slower than Si in TMAH, but with a barrier 40 kJ/mol (46%) too high. That of Ge in H₂O₂ is 57 (83%) too high, which wrongly makes it slower than Si there, though it really etches far faster. In our own tests, three new searches in place of the one, with an earlier and less thorough way of following them up, moved 102 barriers by 4 kJ/mol (6%) on average, 13 of them by over 10, and by at most 26. Converging and vibrating the structures again in a triple-zeta basis on every atom moved 21 smaller cases' barriers by 1.2 kJ/mol (1.4%) on average, and by at most 4. The forces leave out the grid's response. Adding it, on a finer grid, moved 34 structures' free energies by 0.3 kJ/mol on average (0.4% of a typical barrier), and by at most 3.", "separate_reactants": {"about": "The zero of every level is the cluster alone at 1 mol/L, and the etchant together with its waters at 18.4 mol/L, which is pure water's 55.3 shared among such clusters, each in the continuum.", "cluster": {"centre": "Ge2", "centre's_charge": 0.92, "centre's_neighbours": [{"atoms": "Ge2–Ge5", "group": "GeH₃, which leaves", "length_ang": 2.448, "bond_order": 0.93, "charge": 0.25}, {"atoms": "Ge2–O1", "group": "OH", "length_ang": 1.833, "bond_order": 0.74, "charge": -0.89, "hydrogen_bonds_accepted": 0, "angle_from_the_leaving_atom": 109}, {"atoms": "Ge2–O3", "group": "OH", "length_ang": 1.833, "bond_order": 0.74, "charge": -0.89, "hydrogen_bonds_accepted": 0, "angle_from_the_leaving_atom": 109}, {"atoms": "Ge2–Ge4", "group": "GeH₃", "length_ang": 2.439, "bond_order": 0.95, "charge": 0.28, "angle_from_the_leaving_atom": 123}], "highest_filled_eV": -9.224, "lowest_empty_eV": 0.907}, "etchant_with_its_waters": {"molecules": "3 H₂O", "highest_filled_eV": -11.383}}, "mechanism": "direct: no adduct of the new group was found to lie on the path", "lowest_path_found": [{"point": "the reactants' complex", "molecules": "Ge₃H₈O₂ + 3 H₂O", "free_energy_at_25_C_kJ_per_mol": {"ωB97M-V": 13.9, "PBE0-D3(BJ)": 9.4, "r²SCAN-D4": 8.7, "LC-ωPBE-D3(BJ)": 14.0, "ωB97M-V in C-PCM": 16.8}, "energy_without_thermal_terms_by_ωB97M-V_kJ_per_mol": -39.9, "centre": "Ge2", "centre's_charge": 0.9, "centre's_neighbours": [{"atoms": "Ge2–Ge5", "group": "GeH₃, which leaves", "length_ang": 2.443, "bond_order": 0.94, "charge": 0.28}, {"atoms": "Ge2–O1", "group": "OH", "length_ang": 1.826, "bond_order": 0.74, "charge": -0.86, "hydrogen_bonds_accepted": 1, "angle_from_the_leaving_atom": 105}, {"atoms": "Ge2–O3", "group": "OH", "length_ang": 1.844, "bond_order": 0.72, "charge": -0.84, "hydrogen_bonds_accepted": 1, "angle_from_the_leaving_atom": 110}, {"atoms": "Ge2–Ge4", "group": "GeH₃", "length_ang": 2.443, "bond_order": 0.94, "charge": 0.26, "angle_from_the_leaving_atom": 123}]}, {"point": "saddle 1", "what": "Between the two ends of its descents, Ge2–O6 forms, Ge2–Ge5 breaks and H19 moves from O6 to O7.", "unstable_mode_per_cm": "71i", "that_mode_mostly_changes": ["Ge2–Ge5"], "free_energy_at_25_C_kJ_per_mol": {"ωB97M-V": 147.6, "PBE0-D3(BJ)": 141.3, "r²SCAN-D4": 132.0, "LC-ωPBE-D3(BJ)": 162.2, "ωB97M-V in C-PCM": 149.4}, "energy_without_thermal_terms_by_ωB97M-V_kJ_per_mol": 95.2, "centre": "Ge2", "centre's_charge": 1.28, "centre's_neighbours": [{"atoms": "Ge2–Ge5", "group": "GeH₃, which leaves", "length_ang": 3.372, "bond_order": 0.17, "charge": -0.37}, {"atoms": "Ge2–O1", "group": "OH", "length_ang": 1.838, "bond_order": 0.68, "charge": -0.84, "hydrogen_bonds_accepted": 1, "angle_from_the_leaving_atom": 168}, {"atoms": "Ge2–O3", "group": "OH", "length_ang": 1.809, "bond_order": 0.74, "charge": -0.88, "hydrogen_bonds_accepted": 0, "angle_from_the_leaving_atom": 81}, {"atoms": "Ge2–Ge4", "group": "GeH₃", "length_ang": 2.435, "bond_order": 0.91, "charge": 0.29, "angle_from_the_leaving_atom": 80}, {"atoms": "Ge2–O6", "group": "OH", "length_ang": 1.84, "bond_order": 0.67, "charge": -0.8, "hydrogen_bonds_accepted": 1, "angle_from_the_leaving_atom": 76}], "other_changing_bonds": [{"atoms": "O6–H19", "length_ang": 1.48, "bond_order": 0.21}, {"atoms": "O7–H19", "length_ang": 1.047, "bond_order": 0.61}]}, {"point": "intermediate 1", "what": "an intermediate with the bond broken and a new group on the centre", "molecules": "Ge₂H₆O₃ + GeH₃⁻ + H₃O⁺ + H₂O", "free_energy_at_25_C_kJ_per_mol": {"ωB97M-V": 133.9, "PBE0-D3(BJ)": 126.9, "r²SCAN-D4": 117.2, "LC-ωPBE-D3(BJ)": 147.2, "ωB97M-V in C-PCM": 141.3}, "energy_without_thermal_terms_by_ωB97M-V_kJ_per_mol": 83.9, "centre": "Ge2", "centre's_charge": 1.35, "centre's_neighbours": [{"atoms": "Ge2–Ge5", "group": "GeH₃, which leaves", "length_ang": 4.893, "bond_order": 0, "charge": -0.34}, {"atoms": "Ge2–O1", "group": "OH", "length_ang": 1.82, "bond_order": 0.71, "charge": -0.84, "hydrogen_bonds_accepted": 1, "angle_from_the_leaving_atom": 96}, {"atoms": "Ge2–O3", "group": "OH", "length_ang": 1.786, "bond_order": 0.8, "charge": -0.86, "hydrogen_bonds_accepted": 0, "angle_from_the_leaving_atom": 35}, {"atoms": "Ge2–Ge4", "group": "GeH₃", "length_ang": 2.438, "bond_order": 0.92, "charge": 0.31, "angle_from_the_leaving_atom": 143}, {"atoms": "Ge2–O7", "group": "OH", "length_ang": 1.83, "bond_order": 0.69, "charge": -0.82, "hydrogen_bonds_accepted": 1, "angle_from_the_leaving_atom": 70}], "imaginary_modes_counted_as_real_per_cm": ["38i"]}, {"point": "saddle 2", "what": "Between the two ends of its descents, H19 moves from O7 to Ge5.", "unstable_mode_per_cm": "578i", "that_mode_mostly_changes": ["Ge5–H19", "O7–H19"], "free_energy_at_25_C_kJ_per_mol": {"ωB97M-V": 125.7, "PBE0-D3(BJ)": 117.7, "r²SCAN-D4": 107.0, "LC-ωPBE-D3(BJ)": 136.3, "ωB97M-V in C-PCM": 127.3}, "energy_without_thermal_terms_by_ωB97M-V_kJ_per_mol": 85.5, "note": "By ωB97M-V, with the thermal terms, it lies under a neighbouring minimum, and so is no barrier from that side.", "centre": "Ge2", "centre's_charge": 1.35, "centre's_neighbours": [{"atoms": "Ge2–Ge5", "group": "GeH₃, which leaves", "length_ang": 4.854, "bond_order": 0, "charge": -0.22}, {"atoms": "Ge2–O1", "group": "OH", "length_ang": 1.825, "bond_order": 0.7, "charge": -0.83, "hydrogen_bonds_accepted": 1, "angle_from_the_leaving_atom": 68}, {"atoms": "Ge2–O3", "group": "OH", "length_ang": 1.813, "bond_order": 0.73, "charge": -0.84, "hydrogen_bonds_accepted": 1, "angle_from_the_leaving_atom": 90}, {"atoms": "Ge2–Ge4", "group": "GeH₃", "length_ang": 2.437, "bond_order": 0.92, "charge": 0.31, "angle_from_the_leaving_atom": 151}, {"atoms": "Ge2–O8", "group": "OH", "length_ang": 1.793, "bond_order": 0.79, "charge": -0.87, "hydrogen_bonds_accepted": 0, "angle_from_the_leaving_atom": 45}], "other_changing_bonds": [{"atoms": "Ge5–H19", "length_ang": 1.96, "bond_order": 0.43}, {"atoms": "O7–H19", "length_ang": 1.149, "bond_order": 0.48}]}, {"point": "the products' complex", "molecules": "Ge₂H₆O₃ + GeH₄ + 2 H₂O", "free_energy_at_25_C_kJ_per_mol": {"ωB97M-V": 5.1, "PBE0-D3(BJ)": 13.1, "r²SCAN-D4": 2.8, "LC-ωPBE-D3(BJ)": 7.7, "ωB97M-V in C-PCM": 12.6}, "energy_without_thermal_terms_by_ωB97M-V_kJ_per_mol": -40.2, "centre": "Ge2", "centre's_charge": 1.36, "centre's_neighbours": [{"atoms": "Ge2–Ge5", "group": "GeH₄, which leaves", "length_ang": 4.192, "bond_order": 0, "charge": 0.4}, {"atoms": "Ge2–O1", "group": "OH", "length_ang": 1.829, "bond_order": 0.68, "charge": -0.85, "hydrogen_bonds_accepted": 1}, {"atoms": "Ge2–O3", "group": "OH", "length_ang": 1.786, "bond_order": 0.8, "charge": -0.9, "hydrogen_bonds_accepted": 0}, {"atoms": "Ge2–Ge4", "group": "GeH₃", "length_ang": 2.442, "bond_order": 0.9, "charge": 0.25}, {"atoms": "Ge2–O8", "group": "OH", "length_ang": 1.803, "bond_order": 0.76, "charge": -0.87, "hydrogen_bonds_accepted": 0}], "imaginary_modes_counted_as_real_per_cm": ["19i"]}], "barrier": {"at_25_C_kJ_per_mol": {"ωB97M-V": 147.6, "PBE0-D3(BJ)": 141.3, "r²SCAN-D4": 132.0, "LC-ωPBE-D3(BJ)": 162.2, "ωB97M-V in C-PCM": 149.4}, "range_over_the_methods_kJ_per_mol": 30.2, "that_range_as_percent_of_ωB97M-V's_barrier": 20, "by_ωB97M-V_it_runs": "from the separate reactants to saddle 1", "its_parts_by_ωB97M-V_kJ_per_mol": {"energy_in_a_vacuum": 107.8, "the_continuum": -12.6, "zero_point_energy": 3.4, "thermal_enthalpy": -5.9, "minus_T_times_entropy": 54.9}, "the_same_rise_by_the_structures'_B3LYP-D4_kJ_per_mol": 156.3}, "rates": [{"celsius": 25, "barrier_by_ωB97M-V_kJ_per_mol": 147.6, "log10_of_the_rate_per_second_in_pure_water": {"ωB97M-V": -13.1, "PBE0-D3(BJ)": -12.0, "r²SCAN-D4": -10.3, "LC-ωPBE-D3(BJ)": -15.6, "ωB97M-V in C-PCM": -13.4}}, {"celsius": 80, "barrier_by_ωB97M-V_kJ_per_mol": 158.0, "log10_of_the_rate_per_second_in_pure_water": {"ωB97M-V": -10.5, "PBE0-D3(BJ)": -9.6, "r²SCAN-D4": -8.2, "LC-ωPBE-D3(BJ)": -12.7, "ωB97M-V in C-PCM": -10.8}}, {"celsius": 160, "barrier_by_ωB97M-V_kJ_per_mol": 173.2, "log10_of_the_rate_per_second_in_pure_water": {"ωB97M-V": -7.9, "PBE0-D3(BJ)": -7.2, "r²SCAN-D4": -6.0, "LC-ωPBE-D3(BJ)": -9.7, "ωB97M-V in C-PCM": -8.1}}], "another_path": {"mechanism": "direct: no adduct of the new group was found to lie on the path", "points": ["the reactants' complex", {"point": "saddle 3", "what": "Between the two ends of its descents, Ge2–O6 forms, Ge2–Ge5 breaks and H17 moves from O6 to Ge5.", "unstable_mode_per_cm": "98i", "that_mode_mostly_changes": ["Ge5–H17", "Ge2–Ge5"], "free_energy_at_25_C_kJ_per_mol": {"ωB97M-V": 148.1, "PBE0-D3(BJ)": 144.0, "r²SCAN-D4": 137.0, "LC-ωPBE-D3(BJ)": 164.2, "ωB97M-V in C-PCM": 148.7}, "energy_without_thermal_terms_by_ωB97M-V_kJ_per_mol": 96.7, "centre": "Ge2", "centre's_charge": 1.26, "centre's_neighbours": [{"atoms": "Ge2–Ge5", "group": "GeH₃, which leaves", "length_ang": 3.339, "bond_order": 0.19, "charge": -0.36}, {"atoms": "Ge2–O1", "group": "OH", "length_ang": 1.806, "bond_order": 0.77, "charge": -0.87, "hydrogen_bonds_accepted": 0, "angle_from_the_leaving_atom": 168}, {"atoms": "Ge2–O3", "group": "OH", "length_ang": 1.81, "bond_order": 0.75, "charge": -0.82, "hydrogen_bonds_accepted": 1, "angle_from_the_leaving_atom": 80}, {"atoms": "Ge2–Ge4", "group": "GeH₃", "length_ang": 2.437, "bond_order": 0.92, "charge": 0.34, "angle_from_the_leaving_atom": 82}, {"atoms": "Ge2–O6", "group": "OH₂", "length_ang": 1.926, "bond_order": 0.53, "charge": -0.68, "hydrogen_bonds_accepted": 0, "angle_from_the_leaving_atom": 73}], "other_changing_bonds": [{"atoms": "Ge5–H17", "length_ang": 2.541, "bond_order": 0.07}]}, "the products' complex"], "barrier_at_25_C_kJ_per_mol": {"ωB97M-V": 148.1, "PBE0-D3(BJ)": 144.0, "r²SCAN-D4": 137.0, "LC-ωPBE-D3(BJ)": 164.2, "ωB97M-V in C-PCM": 148.7}}, "net_reaction": {"about": "That bond's reaction with the neutral reagent, between separate molecules in the continuum with no explicit water, each at 1 mol/L but for water, which is pure. Against eight measured equilibria, ωB97M-V's net reactions are 28 kJ/mol (109%) too favourable for the four in which HF replaces a borate's OH, and 6 (47%) off on average for the rest.", "smiles": "O + [OH][Ge]([OH])([GeH3])[GeH3] >> [GeH4] + [OH][Ge]([OH])([OH])[GeH3]", "free_energy_at_25_C_kJ_per_mol": {"ωB97M-V": -26.6, "PBE0-D3(BJ)": -15.2, "r²SCAN-D4": -27.3, "LC-ωPBE-D3(BJ)": -22.6, "CCSD(T)": -22.3, "ωB97M-V in C-PCM": -28.3}, "energy_without_thermal_terms_by_ωB97M-V_kJ_per_mol": -6.7}, "other_saddles_or_held_points": {"about": "These are the structures' own B3LYP-D4 energies, with no thermal terms, above the reactants' complex. None is on the paths above.", "list": [{"between": ["the reactants' complex", "an adduct"], "is_a_saddle": false, "energy_kJ_per_mol": 86.0, "changing_bonds_ang": ["Ge–O 3.46"]}, {"between": ["an adduct", "a side reaction's product"], "is_a_saddle": true, "energy_kJ_per_mol": 93.1, "changing_bonds_ang": ["O–Ge 2.72", "O–H 1.26", "O–H 1.18", "O–H 1.34", "O–H 1.12"]}, {"between": ["the reactants' complex", "an adduct"], "is_a_saddle": true, "energy_kJ_per_mol": 94.5, "changing_bonds_ang": ["O–H 1.43", "Ge–O 2.05", "O–H 1.35", "O–H 1.05", "O–H 1.06", "O–H 1.10", "O–H 1.48"]}, {"between": ["the reactants' complex", "a side reaction's product"], "is_a_saddle": true, "energy_kJ_per_mol": 120.4, "changing_bonds_ang": ["Ge–O 2.03", "O–H 1.46", "O–H 1.05", "O–H 1.12", "O–H 1.32", "O–H 1.04", "O–H 1.49"]}, {"between": ["intermediate 1", "an intermediate with the bond broken and a new group on the centre"], "is_a_saddle": true, "energy_kJ_per_mol": 142.0, "changing_bonds_ang": ["O–H 1.22", "O–H 1.20"]}, {"between": ["intermediate 1", "a side reaction's product"], "is_a_saddle": true, "energy_kJ_per_mol": 148.8, "changing_bonds_ang": ["O–H 1.48", "Ge–Ge 3.46", "O–H 1.05"]}, {"between": ["the reactants' complex", "an intermediate with the bond broken and a new group on the centre"], "is_a_saddle": true, "energy_kJ_per_mol": 149.7, "changing_bonds_ang": ["Ge–Ge 3.34", "Ge–O 1.92"]}]}, "starts_in_the_search": 8462, "series": ["Ge–GeH₃, with OH or GeH₃ on the centre, in which what changes is the number of GeH₃ groups on the centre", "Ge(GeH₃)–GeH₃, with H or OH on the centre, in which what changes is the number of OH groups on the centre", "Ge(GeH₃)–GeH₃, with OH or F on the centre, in which what changes is the number of F groups on the centre", "M(OH)₂ with two M′H₃ groups, one of which leaves, in which what changes is the elements M and M′", "Ge(GeH₃)(OH)₂–GeH₃ with each etchant"], "structures_ang": {"the separate cluster": ["O -1.349 -1.132 1.211", "Ge -0.415 0.057 0.174", "O -1.645 1.314 -0.341", "Ge 1.050 1.229 1.732", "Ge 0.430 -1.097 -1.813", "H -1.805 -1.797 0.670", "H -2.152 1.022 -1.116", "H 0.211 1.858 2.860", "H 2.054 0.228 2.332", "H 1.812 2.332 0.977", "H 1.154 -0.086 -2.721", "H 1.410 -2.206 -1.389", "H -0.755 -1.722 -2.577"], "the reactants' complex": ["O -0.336 1.263 0.467", "Ge 0.719 -0.175 0.072", "O 1.163 0.048 -1.704", "Ge -0.619 -2.219 0.061", "Ge 2.703 0.100 1.471", "O -0.322 1.849 3.157", "O -2.665 0.867 -0.945", "O -1.130 0.377 -3.167", "H -1.223 1.168 0.036", "H 1.819 0.751 -1.836", "H -1.578 -2.194 1.264", "H -1.427 -2.302 -1.247", "H 0.310 -3.442 0.170", "H 3.731 -0.986 1.110", "H 3.309 1.495 1.229", "H 2.295 -0.042 2.948", "H -0.356 1.642 2.191", "H 0.442 1.347 3.478", "H -2.192 0.638 -1.785", "H -3.069 0.037 -0.651", "H -0.263 0.244 -2.709", "H -1.312 -0.466 -3.609"], "saddle 1": ["O -0.273 0.948 -1.907", "Ge -0.102 -0.367 -0.635", "O 1.690 -0.254 -0.409", "Ge -1.146 -2.425 -1.412", "Ge 0.205 -2.253 2.144", "O -0.933 0.636 0.665", "O 0.004 2.943 1.066", "O 0.772 3.301 -1.265", "H -0.133 0.612 -2.806", "H 1.986 -0.884 0.270", "H -0.154 -3.565 -1.150", "H -2.433 -2.603 -0.596", "H -1.456 -2.294 -2.916", "H -0.414 -3.718 2.236", "H 0.131 -1.944 3.708", "H 1.731 -2.726 2.155", "H -0.922 0.076 1.468", "H 0.765 2.896 1.673", "H -0.384 1.976 0.968", "H 0.368 3.185 0.090", "H 0.403 2.446 -1.632", "H 0.295 4.016 -1.714"], "intermediate 1": ["O 0.393 0.988 -1.866", "Ge 0.936 1.210 -0.142", "O -0.597 1.174 0.772", "Ge 2.328 3.170 0.264", "Ge -2.484 -1.647 1.877", "O -0.724 -1.427 -2.411", "O 1.678 -0.394 0.334", "O -0.036 -2.294 -0.102", "H 1.058 1.287 -2.508", "H -0.975 0.276 0.884", "H 3.551 3.038 -0.652", "H 2.720 3.144 1.746", "H 1.486 4.403 -0.086", "H -3.148 -0.259 2.274", "H -2.385 -2.225 3.354", "H -3.834 -2.382 1.476", "H -1.685 -1.323 -2.504", "H -0.366 -0.508 -2.302", "H 0.704 -1.627 0.108", "H 2.568 -0.528 -0.034", "H -0.822 -2.056 0.558", "H -0.366 -2.019 -1.040"], "saddle 2": ["O 1.220 -0.696 -0.968", "Ge 1.425 0.515 0.382", "O 0.540 1.934 -0.317", "Ge 3.716 0.922 1.108", "Ge -2.763 -1.914 0.736", "O -1.700 1.584 -1.835", "O -1.257 -0.991 -1.820", "O 0.383 -0.024 1.737", "H 1.712 -1.520 -0.814", "H 1.137 2.561 -0.759", "H 3.643 1.816 2.352", "H 4.338 -0.443 1.425", "H 4.437 1.620 -0.051", "H -2.860 -3.422 1.200", "H -2.179 -1.313 2.084", "H -4.272 -1.500 0.959", "H -1.517 -0.011 -1.887", "H -0.925 1.791 -1.253", "H -1.830 -1.378 -0.903", "H -2.482 1.835 -1.319", "H -0.292 -0.962 -1.526", "H -0.474 -0.405 1.468"], "the products' complex": ["O -0.335 0.198 1.533", "Ge 0.276 -1.098 0.396", "O -0.805 -2.469 0.771", "Ge 0.339 -0.327 -1.920", "Ge 2.980 2.095 0.153", "O -2.903 0.766 0.660", "O -3.279 -1.805 -0.220", "O 1.804 -1.739 1.106", "H 0.194 1.011 1.457", "H -1.717 -2.311 0.414", "H 0.447 1.203 -1.901", "H -0.968 -0.778 -2.589", "H 1.556 -0.957 -2.613", "H 1.632 2.392 0.834", "H 3.122 2.983 -1.096", "H 4.126 2.395 1.136", "H -1.982 0.651 0.998", "H -2.823 1.400 -0.069", "H -3.237 -0.860 0.071", "H -4.023 -2.188 0.270", "H 3.031 0.616 -0.266", "H 2.564 -1.180 0.875"], "saddle 3": ["O -1.201 -1.714 1.187", "Ge 0.164 -0.909 0.319", "O 0.431 0.479 1.449", "Ge 1.816 -2.602 -0.268", "Ge 2.174 0.991 -1.549", "O -0.902 -0.239 -1.138", "O -2.882 1.097 -0.434", "O -1.915 1.849 1.940", "H -1.874 -1.084 1.494", "H 1.126 1.074 1.116", "H 1.679 -2.800 -1.780", "H 1.488 -3.881 0.521", "H 3.176 -2.014 0.121", "H 3.459 0.312 -2.188", "H 2.051 2.186 -2.592", "H 2.943 1.819 -0.426", "H -0.277 0.329 -1.653", "H -1.767 0.329 -0.863", "H -2.637 1.389 0.491", "H -3.664 0.531 -0.338", "H -2.339 1.476 2.728", "H -1.049 1.381 1.864"]}, "run_times": ["search by a learned potential (OrbMol-v2) plus a model of solvation, 4 runs (9 to 22 atoms): 85 to 1,319 s each on 16 vCPUs (AMD EPYC, Intel Xeon).", "convergence of saddles, with the descents to their ends, by B3LYP-D4 in C-PCM water, in PySCF, 12 runs (22 atoms): 85 to 1,164 s each on 8 vCPUs (AMD EPYC, Intel Xeon).", "relaxation of the lowest candidates by B3LYP-D4 in C-PCM water, in PySCF, 3 runs (22 atoms): 296 to 543 s each on 8 vCPUs (AMD EPYC, Intel Xeon).", "vibrations by B3LYP-D4 in C-PCM water, in PySCF, 7 runs (13 to 22 atoms): 180 to 874 s each on 16 vCPUs (AMD EPYC, Intel Xeon).", "def2-TZVPD single points in PySCF, in four functionals in SMD water, and in ωB97M-V also in C-PCM and a vacuum, 14 runs (3 to 22 atoms): 18 to 889 s each on 4 vCPUs (AMD EPYC).", "relaxation of the lowest candidates by B3LYP-D4 in C-PCM water, in PySCF, 5 runs (3 to 13 atoms): 17 to 264 s each on 4 vCPUs (AMD EPYC).", "vibrations by B3LYP-D4 in C-PCM water, in PySCF, 4 runs (3 to 11 atoms): 7 to 210 s each on 4 vCPUs (AMD EPYC, Intel Xeon).", "search by a learned potential (OrbMol-v2) plus a model of solvation, 2 runs (3 to 5 atoms): 10 to 15 s each on 4 vCPUs (AMD EPYC)."]}